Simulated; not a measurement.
{"formula": "KLiTmF5", "space_group": "P2_1/c", "property": "orbital make-up of the electronic states", "method": {"name": "r²SCAN, with Löwdin's projections of the states", "program": "our DFT code", "known_error": "In our tests on 61 crystals, our DFT code and VASP agreed within 0.05 eV on a centre and 1 point on a share nine times in ten, but another choice of orbitals often changes a share by 10 to 60% of itself, and typically moves a centre by 0.1 eV, or by 0.3 for an early metal's d and 0.7 for a metal's p."}, "notes": ["Our DFT code projects the states on free atoms' orbitals, made orthogonal by Löwdin's method, and our own script averages over energy, so counts and shares are approximate.", "A shell's centre is the mean energy of the middle 80% of its filled states, over all its element's atoms, and its marks are the means around their 10% and 90% points. Its count includes its share of the bonds, so a formally empty shell has one too.", "What a shell has below the lowest energy that is counted, as in the 2s bands of N, O and F, is left out, so its count can be short.", "Energies are from the valence-band top, and states are counted down to −12 eV, or −17 for K 3p. A shell may have gaps between its marks, so its centre is a mean and needn't be a level. Weight in a distant band can pull a mark far out, and the centre too.", "The shares of the highest filled and the lowest empty state are means over any states that are degenerate with them. Those within 0.3 eV can differ, since a flatter band nearby can outweigh that state.", "The d shell of Tm is wide enough to take in part of the neighbours' states, so its weight in the filled states can be too high.", "The remaining notes are on the crystal's structure and ground state.", "Tm is calculated as trivalent, with its 4f electrons held in the core, so their moment and levels are left out. Its PAW file is pslibrary's, regenerated with an added f projector that was set by agreement with VASP.", "Tm's empty 4f level may really lie below the conduction band, and narrow the gap.", "The gap in r²SCAN is usually too narrow, unless a real 4f level lies inside it."], "caution": "Some of these results are doubtful; see the notes after them.", "structure": {"cell": {"a": 6.343, "b": 11.642, "c": 6.183, "beta": 113.72}, "sites": [["K", "4e", 0.0541, 0.1509, 0.0408], ["Li", "4e", 0.4395, 0.7462, 0.5393], ["Tm", "4e", 0.3177, 0.5023, 0.1804], ["F", "4e", 0.0448, 0.5098, 0.8272], ["F", "4e", 0.2744, 0.6928, 0.2225], ["F", "4e", 0.2912, 0.1733, 0.7783], ["F", "4e", 0.3349, 0.5298, 0.5488], ["F", "4e", 0.4644, 0.1041, 0.4652]], "relaxed_in": "r²SCAN", "starting_structure": "a calculated one from the Materials Project"}, "values": {"filled_shells": {"K 3p": {"electrons_per_atom": 6.0, "centre_eV": -9.05, "lower_mark_eV": -9.2, "upper_mark_eV": -8.9}, "Tm 5d": {"electrons_per_atom": 1.0, "centre_eV": -2.04, "lower_mark_eV": -2.6, "upper_mark_eV": -1.0}, "F 2p": {"electrons_per_atom": 5.7, "centre_eV": -1.15, "lower_mark_eV": -2.4, "upper_mark_eV": -0.3}}, "shares_within_0.3_eV_of_the_valence_band_top_percent": {"F 2p": 99, "the rest": 1}, "shares_within_0.3_eV_of_the_conduction_band_bottom_percent": {"Tm 5d": 5, "F 2p": 2, "the rest": 94}, "shares_of_the_highest_filled_state_percent": {"F 2p": 98, "Tm 5d": 1, "the rest": 1}, "shares_of_the_lowest_empty_state_percent": {"Tm 5d": 4, "the rest": 96}}, "ground_state": {"method": "r²SCAN", "program": "our DFT code", "energy_above_hull_meV_per_atom": 0, "magnetic_order_without_4f_moments": "none"}, "notes_on_the_results": {"notes": ["The highest energy at which K 3p holds most of the states is −8.88 eV, and the next band begins 5.95 eV above that.", "The rest of the states lies in shells that aren't named, such as most elements' outer s, or in no orbital, as between the atoms. At the conduction-band bottom it is so large that the named shells are a poor description. Most metals' empty p shells aren't projected on, so their neighbours' counts and shares take in part of that weight."]}, "run_times": {"this_property": ["Our DFT code, r²SCAN single point with density of states (32 atoms, 75 k-points, 500-point k-mesh for the density of states): 73 s on 16 vCPUs (AMD EPYC)."]}}